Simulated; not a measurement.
{"material": "amorphous SiO₂/largely crystalline HfO₂ with an oxide layer of 50% Hg and 50% Mo", "family": "dipole layers between amorphous silica and largely crystalline hafnia", "design": {"dopant": "Mo", "codopant": "Hg", "share": 50}, "added_cations_1e14_per_cm2": {"Hg": 3.63, "Mo": 3.63}, "method": "Learned potentials made this structure. NEP89 quenched the two films, and PET-MAD relaxed them, and then, with every mass set to 25 u, melted the middle of the stack at 5000 K, held it at 3200 K for 4.5 ps, cooled it to 1400 K in 9 ps and then to 100 K, and relaxed it. r²SCAN in our DFT code at 500 eV (PAW, Γ point, dipole correction) then relaxed it for up to 12 steps, towards 0.12 eV/Å. Atoms tagged 0 stayed where the potentials put them, and those tagged 2 moved as one body. The undoped stacks' and crystalline oxides' values were calculated beforehand in our DFT code, with the same PAW files. A threshold shift is the vacuum step of a blank, which is the same stack with a layer of HfO₂, less this stack's.", "check_against_measurements": {"summary": "This method missed its check against measured shifts twice. At first, against the stack with no layer, only three of La, Al, Y, Mg and Sc had the right sign, where four were asked. The blank was brought in after that, and Ti, Ta, Sr and three lanthanides were tried, the last with Y standing in for them in the melt. Differences between layers were then 0.32 V off (root mean square), where 0.25 was allowed and predicting no change gives 0.44. Against the blank, ten of the 11 shifts were too negative, and two of the three measured as positive weren't reproduced. The most negative shift was about twice the largest reported for it, and for the four new elements with negative measured shifts, differences were no better than predicting none. So the check supports a large change's direction, and not its size. Most measured doses are unknown, and two values are inferred from abstracts. The other elements, and the gap, thickness and energy, are unchecked.", "properties": {"threshold shift": {"bar": "missed, with differences between layers 0.32 V off, where 0.25 was allowed and predicting no change gives 0.44, and two of three measured positive shifts not reproduced", "least_change_taken_as_resolved": "0.75 V"}}}, "limits": "There is no silicon channel, gate metal or fixed charge, and the layer was put at the interface by hand. The potentials have no explicit long-range electrostatics. PET-MAD's energies favour large dipoles more than r²SCAN's do, so it probably exaggerates differences between layers. The slab's free faces can set its gap. The melt's height is fixed by an assumed volume for each oxide, which the added thickness mostly repeats.", "zero_of_the_shifts": "The blank only adds HfO₂ to HfO₂, which should shift nothing, yet its vacuum step lies 0.26 ± 0.05 V from that of the stack with no layer, for an unknown cause. So the zero of these shifts is unsure by about that much, and those from the blank were mostly more negative than the measured ones.", "cells": 98, "threshold_shift_V": {"mean": -0.669, "standard_error": 0.073}, "added_thickness_angstrom": {"mean": 3.574, "standard_error": 0.032}, "slab_gap_r2SCAN_plus_HSE06_opening_eV": {"mean": 2.7, "standard_error": 0.079}, "energy_per_cation_from_crystalline_oxide_eV": {"mean": -0.182, "standard_error": 0.04}, "single_cells_shifts_V": [-0.33, -1.13, -1.03, -0.75, -0.91, -0.86, -0.73, -0.79, 0.06, -1.49, -2.0, 0.03, -0.92, 0.27, -1.35, 0.22, -1.06, 0.88, 0.1, -1.56, -0.86, -1.63, -0.96, 0.41, -0.04, -0.4, -0.34, -0.46, -0.29, -1.53, -0.32, -0.45, -1.33, -0.51, -1.45, -0.87, -0.22, -0.08, 0.65, -0.57, -0.63, -1.89, -0.34, -1.02, 0.12, -0.0, 0.21, -0.77, -0.3, -0.57, -0.33, -0.5, -0.79, -1.09, -1.49, 0.26, -1.35, -0.05, -1.75, -0.38, -1.42, -1.64, -0.56, -1.31, -1.86, -1.47, -1.66, -1.1, 0.78, -1.17, -0.02, 0.59, 0.07, -0.4, -1.98, -0.49, -1.25, -1.18, -0.83, -0.07, -0.9, -0.76, -1.16, -1.04, -1.6, -1.98, -1.39, -0.94, -0.52, -0.13, -0.25, 0.15, -1.31, 0.57, 0.28, -0.7, -1.19, 1.51], "report": "Means over 98 cells, each ± its standard error. Learned potentials melted, quenched and relaxed them, and r²SCAN relaxed their middles further.\nLeft out: 23 because the gap was under 0.2 eV; 7 because an atom of the melt reached an outer face.\nThreshold shift from the blank: −0.67 ± 0.07 V. Single cells scatter by 0.72 V, with quartiles of −1.19, −0.74 and −0.15 V.\nThat is a dipole of −0.24 ± 0.03 D for each added cation, counted positive where the hafnia's side is positive.\nFrom the stack with no layer, the shift would be −0.42 ± 0.07 V. The check against measurements didn't settle which zero is better.\nFormal ionic charges on the same atoms, with no electronic screening, would give −2.77 ± 0.62 V from the blank.\nIn 3 of the cells, HSE06 at fixed atoms moves the shift by −0.07 ± 0.02 V. That isn't included.\nNo measured shift was compared for Hg.\nNo measured shift was compared for Mo.\nHg: effective coordination number 2.4, with Hg–O bonds of 2.09 Å. Of its oxygens, 34% also bind Si and 40% Hf. Its depths have a standard deviation of 2.0 Å.\nMo: effective coordination number 4.0, with Mo–O bonds of 1.79 Å. Of its oxygens, 13% also bind Si and 51% Hf. Its depths have a standard deviation of 1.6 Å.\nAgainst the stack with no layer, Si–O–Si bridges change by +0.9 ± 0.2 a cell, and oxygens on just one Si by −1.6 ± 0.4. Against the blank, whose HfO₂ itself opens about two bridges, they change by +2.9 ± 0.2 and −5.6 ± 0.4.\nCells with an O–O bond: 11.\nThickness added to the stack with no layer: +3.57 ± 0.03 Å. The melt was held 3.35 Å taller, by an assumed 46.2 Å³ for each added cation with its oxygen, so this thickness mostly repeats an input.\nGap of the whole slab: 2.70 ± 0.08 eV, against 5.09 in the blank. It is r²SCAN's mean of 1.71 eV, plus the 0.99 eV that HSE06 adds in 3 of the cells.\nIn r²SCAN the highest filled state lies 92% on O, with 42% in the two unmelted outer layers. In r²SCAN the lowest empty state lies 42% on O, 31% on Mo, 24% on Hg, with 0% in the two unmelted outer layers. A state's shares are as our DFT code divides it among the atoms, and another division would give other shares.\nEnergy to take in a cation from HgO (space group 154, relaxed in r²SCAN in VASP) and MoO₃ (space group 52, relaxed in r²SCAN in VASP): −0.18 ± 0.04 eV. It includes what the fast quench leaves in the glass.\nr²SCAN's root mean square force on the melted atoms was 0.28 eV/Å before it relaxed them. The largest force left in a cell has a median of 0.37 eV/Å, and is at most 3.49.", "run_times": ["melt and quench of 2 cells with the learned potential PET-MAD, 64 runs (168 atoms): 3,523 to 6,731 s each on 4 vCPUs (AMD EPYC, Intel Xeon).", "r²SCAN relaxation in our DFT code, 121 runs (168 atoms): 166 to 1,417 s each on 16 vCPUs (AMD EPYC, Intel Xeon).", "HSE06 single point in our DFT code, 3 runs (168 atoms): 482 to 1,076 s each on 16 vCPUs (AMD EPYC, Intel Xeon)."]}